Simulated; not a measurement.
{"case": "Fe in place of Al or Ga at the interface of AlAs on GaAs(001)", "method": "The results below are calculated by density functional theory, and not measured. Each follows the name of its functional. The learned potential PET-MAD relaxed 72 starting structures. From its lowest and displacements of the best, r²SCAN in our DFT code (PAW, 500 eV, Gaussian smearing of 0.1 eV) relaxed 18 to 0.02 eV/Å on a shifted 3×3 k-mesh, and gave the listed sites' values on 7×7. The cell keeps the clean superlattice's size. HSE06, also in our DFT code, ran on the whole cell at r²SCAN's structures. Its value is its difference from r²SCAN on 2×2, added to r²SCAN's. Taking that on 2×2 with another shift instead moves the energies and shifts that are given by up to 0.01 eV. Band edges are the bulk crystal's in the same functional, placed in the cell by the potential at its atoms. A site has spin only where a moment is given, but HSE06 also allows it on the others that have no wide gap. Nothing has spin–orbit coupling.", "check_against_measurements": "Eight partition energies, of B, P and As between Si or Ge and SiGe and of Be and Zn at junctions on GaAs and InP, were compared with values worked out from measured concentrations, after scaling to the measured alloy where that differed. r²SCAN had the preferred side right in all eight and missed them by 0.05 eV (root mean square), and HSE06 by 0.07 eV, against 0.12 eV for guessing no preference. Arsenic was tested only against Ge, and the values on Si are means over two ordered alloys, of which that with 25% Ge gave P no preference. No measurement tested the segregation energies to the interface itself, the shifts, the offsets, any interstitial, any other dopant or host, or any other sort of junction.", "numerical_checks": "In 13 cases at such junctions, r²SCAN single points in VASP came within 0.02 eV of our DFT code's for one segregation energy each and any shift, and a finer k-mesh moved those by up to 0.02 eV. A longer search found no lower site for that energy. In eight more, with Li, Na, Cu, Br, Tl, Pb, Sc and Cd, r²SCAN in VASP came within 0.03 eV.", "limits": "This is one ordered interface at 0 K, with one dopant atom in each cell. It has no steps, dislocations, vacancies, clusters or second phases, which can dominate a real sample, and nothing tests whether so much of the dopant would dissolve.", "interface": "Calculated figures here are r²SCAN's, unless another method is named. The cell is a coherent (001) superlattice of 28 Å of GaAs and 28 Å of AlAs, in the zinc-blende structure, at r²SCAN's lattice constant of GaAs (a = 5.667 Å). The AlAs is compressed by 0.2% in the plane. The two crystals share a plane of As at each interface, which is counted with the crystal below it. The atoms and the period were relaxed in r²SCAN from the ideal lattice's sites. No intermixed or stepped interface was tried, and there are no dislocations.", "definitions": "The segregation energy is that of the cell with Fe on the lowest site found at the interface, less that with it on the lowest found in one side's interior, both in place of Al or Ga. It is negative where the dopant prefers the interface, which reaches from about 4.5 Å under the boundary to 3.6 Å over it. The boundary is the height at which GaAs, below, meets AlAs. The energies in sites count from that lowest site at the interface. Every cell is neutral and has one dopant, so in an interior too the dopants form a sheet. Its carriers can pass to the other side, 1 to 2 nm away, so that reference isn't a bulk crystal's at a set Fermi level. The shift is the rise that the dopant gives to the bands of AlAs against those of GaAs, from the electrostatic potential at each side's deep atoms, followed along its slope to the boundary. Only one of the cell's two interfaces is doped. An offset is the edge of AlAs less that of GaAs. Sites that replace different atoms are compared at the chemical potentials that the crystals GaAs and AlAs set. It wasn't tried in place of As or as an interstitial, where it may lie lower.", "warnings": ["There is no value at a lower density, so how far the results are from a lone dopant's is untested."], "dopant_density_in_1e14_per_cm2": 1.56, "segregation_energy_eV": {"from the interior of GaAs": {"r2SCAN": 0.01, "HSE06": 0.0}, "from the interior of AlAs": {"r2SCAN": -0.04, "HSE06": -0.01}}, "band_offset_shift_eV": {"r2SCAN": 0.04, "HSE06": 0.03}, "lowest_site_at_the_interface": {"relaxed_in": "r2SCAN", "place": "the second atomic layer of GaAs", "sort": "in place of Ga", "height_over_the_boundary_A": -1.4, "neighbours": "4 As at 2.43 Å", "replaces_atom": 73, "moment_muB": {"r2SCAN": 5.0}}, "partition_energy_eV": {"inside AlAs less inside GaAs": {"r2SCAN": 0.05, "HSE06": 0.01}}, "band_offsets_eV": {"r2SCAN": {"clean": {"valence": -0.5, "conduction": 0.34}, "doped": {"valence": -0.46, "conduction": 0.38}}, "HSE06": {"clean": {"valence": -0.5, "conduction": 0.22}, "doped": {"valence": -0.47, "conduction": 0.25}}}, "sites": [{"relaxed_in": "r2SCAN", "place": "the interior of GaAs", "sort": "in place of Ga", "height_over_the_boundary_A": -15.6, "neighbours": "4 As at 2.43 Å", "replaces_atom": 33, "moment_muB": {"r2SCAN": 5.0}, "counts_as_the_interface": false, "energy_eV": {"r2SCAN": -0.01, "HSE06": 0.0}}, {"relaxed_in": "r2SCAN", "place": "the eighth atomic layer of GaAs", "sort": "in place of Ga", "height_over_the_boundary_A": -9.9, "neighbours": "4 As at 2.43 Å", "replaces_atom": 49, "moment_muB": {"r2SCAN": 5.0}, "counts_as_the_interface": false, "energy_eV": {"r2SCAN": -0.01}}, {"relaxed_in": "r2SCAN", "place": "the fourth atomic layer of GaAs", "sort": "in place of Ga", "height_over_the_boundary_A": -4.3, "neighbours": "4 As at 2.43 Å", "replaces_atom": 65, "moment_muB": {"r2SCAN": 5.0}, "counts_as_the_interface": true, "energy_eV": {"r2SCAN": 0.0, "HSE06": 0.01}, "band_offset_shift_eV": {"r2SCAN": 0.0, "HSE06": 0.0}}, {"relaxed_in": "r2SCAN", "place": "the second atomic layer of GaAs", "sort": "in place of Ga", "height_over_the_boundary_A": -1.4, "neighbours": "4 As at 2.43 Å", "replaces_atom": 73, "moment_muB": {"r2SCAN": 5.0}, "counts_as_the_interface": true, "energy_eV": {"r2SCAN": 0.0, "HSE06": 0.0}, "band_offset_shift_eV": {"r2SCAN": 0.04, "HSE06": 0.03}}, {"relaxed_in": "r2SCAN", "place": "the first atomic layer of AlAs", "sort": "in place of Al", "height_over_the_boundary_A": 1.4, "neighbours": "4 As at 2.44 Å", "replaces_atom": 81, "moment_muB": {"r2SCAN": 5.0}, "counts_as_the_interface": true, "energy_eV": {"r2SCAN": 0.01}, "band_offset_shift_eV": {"r2SCAN": 0.05}}, {"relaxed_in": "r2SCAN", "place": "the interior of AlAs", "sort": "in place of Al", "height_over_the_boundary_A": 12.8, "neighbours": "4 As at 2.44 Å", "replaces_atom": 113, "moment_muB": {"r2SCAN": 5.0}, "counts_as_the_interface": false, "energy_eV": {"r2SCAN": 0.04, "HSE06": 0.01}}], "change_in_an_electrons_potential_energy": {"about": "In r²SCAN, with the dopant on that lowest site: the median over the other atoms in slices of 4 Å, against the deep atoms of GaAs.", "height_over_the_boundary_A": [-25, -22, -18, -14, -10, -6, -2, 1, 6, 10, 14, 18, 22, 26, 28], "eV": [0.01, 0.0, 0.0, 0.0, 0.0, 0.01, 0.04, 0.04, 0.03, 0.03, 0.02, 0.02, 0.01, 0.01, 0.01]}, "structures": {"about": "Cartesian positions in Å, both relaxed in r²SCAN. The doped one has the lowest site at the interface, and began from PET-MAD's relaxed structure. Atoms count from 1.", "cell": [[8.0147, 0.0, 0.0], [0.0, 8.0147, 0.0], [0.0, 0.0, 56.7718]], "boundary_z": 27.62, "clean": ["Ga -0.001 -0.002 0.704", "Ga -0.001 4.006 0.704", "Ga 4.006 -0.002 0.704", "Ga 4.007 4.006 0.704", "As 2.003 -0.002 2.121", "As 2.003 4.005 2.121", "As 6.010 -0.002 2.120", "As 6.010 4.005 2.121", "Ga 2.002 2.001 3.537", "Ga 2.002 6.009 3.536", "Ga 6.009 2.002 3.537", "Ga 6.010 6.009 3.536", "As -0.002 2.002 4.952", "As -0.002 6.009 4.953", "As 4.005 2.003 4.953", "As 4.006 6.010 4.952", "Ga -0.002 -0.002 6.369", "Ga -0.003 4.005 6.369", "Ga 4.004 -0.001 6.369", "Ga 4.004 4.007 6.369", "As 2.001 0.000 7.786", "As 2.001 4.007 7.786", "As 6.008 0.000 7.785", "As 6.008 4.008 7.785", "Ga 1.999 2.004 9.203", "Ga 2.000 6.011 9.202", "Ga 6.006 2.004 9.202", "Ga 6.007 6.011 9.202", "As -0.005 2.006 10.618", "As -0.004 6.013 10.618", "As 4.003 2.006 10.619", "As 4.004 6.014 10.618", "Ga -0.006 0.002 12.034", "Ga -0.006 4.010 12.035", "Ga 4.001 0.003 12.035", "Ga 4.001 4.011 12.035", "As 1.997 0.006 13.452", "As 1.998 4.013 13.452", "As 6.005 0.006 13.451", "As 6.005 4.013 13.451", "Ga 1.996 2.009 14.869", "Ga 1.997 6.017 14.868", "Ga 6.003 2.010 14.867", "Ga 6.005 6.017 14.868", "As -0.009 2.012 16.284", "As -0.007 6.018 16.284", "As 4.000 2.010 16.284", "As 4.001 6.019 16.284", "Ga -0.007 0.007 17.700", "Ga -0.007 4.015 17.701", "Ga 4.000 0.007 17.702", "Ga 4.000 4.014 17.700", "As 1.996 0.008 19.118", "As 1.997 4.015 19.118", "As 6.005 0.008 19.117", "As 6.003 4.016 19.117", "Ga 1.999 2.011 20.534", "Ga 1.999 6.019 20.534", "Ga 6.005 2.012 20.533", "Ga 6.006 6.020 20.534", "As -0.005 2.010 21.950", "As -0.005 6.018 21.950", "As 4.003 2.010 21.950", "As 4.003 6.017 21.951", "Ga -0.002 0.006 23.367", "Ga -0.002 4.014 23.366", "Ga 4.005 0.006 23.367", "Ga 4.005 4.013 23.367", "As 2.002 0.004 24.782", "As 2.001 4.011 24.782", "As 6.009 0.003 24.782", "As 6.009 4.012 24.782", "Ga 2.006 2.007 26.199", "Ga 2.006 6.014 26.198", "Ga 6.014 2.007 26.198", "Ga 6.013 6.014 26.199", "As 0.002 2.005 27.621", "As 0.003 6.012 27.620", "As 4.010 2.005 27.621", "As 4.009 6.013 27.621", "Al 0.005 0.001 29.037", "Al 0.005 4.009 29.037", "Al 4.012 0.001 29.038", "Al 4.012 4.008 29.037", "As 2.008 -0.002 30.459", "As 2.008 4.005 30.459", "As 6.016 -0.002 30.459", "As 6.016 4.006 30.459", "Al 2.010 2.001 31.881", "Al 2.010 6.008 31.881", "Al 6.017 2.002 31.881", "Al 6.017 6.009 31.881", "As 0.006 2.000 33.304", "As 0.006 6.007 33.303", "As 4.014 1.999 33.304", "As 4.014 6.007 33.304", "Al 0.007 -0.004 34.725", "Al 0.006 4.004 34.726", "Al 4.014 -0.004 34.726", "Al 4.013 4.003 34.726", "As 2.010 -0.005 36.148", "As 2.010 4.002 36.148", "As 6.018 -0.005 36.148", "As 6.017 4.002 36.148", "Al 2.009 1.999 37.570", "Al 2.009 6.006 37.570", "Al 6.017 1.998 37.570", "Al 6.016 6.006 37.570", "As 0.005 1.999 38.992", "As 0.005 6.006 38.992", "As 4.013 1.999 38.992", "As 4.012 6.006 38.992", "Al 0.003 -0.005 40.415", "Al 0.003 4.003 40.414", "Al 4.011 -0.005 40.414", "Al 4.011 4.002 40.414", "As 2.007 -0.004 41.837", "As 2.007 4.003 41.836", "As 6.014 -0.004 41.837", "As 6.014 4.003 41.836", "Al 2.005 1.999 43.259", "Al 2.005 6.006 43.259", "Al 6.012 2.000 43.259", "Al 6.012 6.007 43.259", "As 0.001 2.001 44.681", "As 0.001 6.008 44.681", "As 4.009 2.000 44.681", "As 4.009 6.008 44.681", "Al -0.001 -0.003 46.103", "Al -0.001 4.005 46.103", "Al 4.007 -0.003 46.103", "Al 4.007 4.004 46.103", "As 2.002 -0.001 47.525", "As 2.003 4.005 47.525", "As 6.011 -0.002 47.526", "As 6.010 4.006 47.525", "Al 2.002 2.002 48.948", "Al 2.002 6.009 48.947", "Al 6.009 2.002 48.948", "Al 6.010 6.010 48.948", "As -0.002 2.003 50.370", "As -0.001 6.010 50.370", "As 4.006 2.003 50.370", "As 4.006 6.010 50.370", "Al -0.001 -0.001 51.793", "Al -0.001 4.007 51.792", "Al 4.006 -0.001 51.792", "Al 4.006 4.007 51.792", "As 2.002 -0.001 53.215", "As 2.002 4.007 53.215", "As 6.009 -0.001 53.215", "As 6.010 4.006 53.215", "Al 2.002 2.003 54.637", "Al 2.002 6.010 54.637", "Al 6.010 2.003 54.637", "Al 6.010 6.010 54.637", "As -0.002 2.002 56.054", "As -0.001 6.009 56.054", "As 4.006 2.002 56.054", "As 4.006 6.010 56.054"], "doped": ["Ga -0.004 -0.004 0.700", "Ga -0.004 4.003 0.700", "Ga 4.003 -0.004 0.700", "Ga 4.003 4.003 0.700", "As 1.999 -0.004 2.117", "As 1.999 4.003 2.117", "As 6.007 -0.004 2.117", "As 6.007 4.003 2.117", "Ga 1.999 1.999 3.532", "Ga 1.999 6.007 3.532", "Ga 6.007 1.999 3.532", "Ga 6.007 6.007 3.532", "As -0.004 1.999 4.950", "As -0.004 6.006 4.949", "As 4.003 1.999 4.950", "As 4.003 6.006 4.949", "Ga -0.005 -0.005 6.366", "Ga -0.005 4.003 6.366", "Ga 4.003 -0.005 6.366", "Ga 4.003 4.003 6.366", "As 1.999 -0.005 7.783", "As 1.999 4.003 7.783", "As 6.007 -0.005 7.783", "As 6.007 4.003 7.783", "Ga 1.999 1.999 9.200", "Ga 1.999 6.006 9.200", "Ga 6.006 1.999 9.200", "Ga 6.006 6.006 9.200", "As -0.005 1.998 10.617", "As -0.005 6.006 10.617", "As 4.003 1.998 10.617", "As 4.003 6.006 10.617", "Ga -0.005 -0.005 12.034", "Ga -0.005 4.002 12.034", "Ga 4.002 -0.005 12.034", "Ga 4.002 4.002 12.034", "As 1.999 -0.005 13.451", "As 1.999 4.002 13.451", "As 6.006 -0.005 13.451", "As 6.006 4.002 13.451", "Ga 1.998 1.998 14.869", "Ga 1.998 6.005 14.868", "Ga 6.006 1.998 14.868", "Ga 6.006 6.005 14.868", "As -0.006 1.998 16.286", "As -0.006 6.005 16.285", "As 4.002 1.998 16.286", "As 4.002 6.005 16.285", "Ga -0.005 -0.006 17.702", "Ga -0.005 4.002 17.702", "Ga 4.001 -0.006 17.702", "Ga 4.002 4.002 17.702", "As 1.998 -0.005 19.119", "As 1.998 4.001 19.119", "As 6.005 -0.005 19.120", "As 6.005 4.001 19.120", "Ga 1.998 1.998 20.537", "Ga 1.998 6.005 20.536", "Ga 6.005 1.998 20.538", "Ga 6.005 6.006 20.537", "As -0.005 1.998 21.954", "As -0.005 6.006 21.953", "As 4.001 1.998 21.953", "As 4.001 6.006 21.953", "Ga -0.003 -0.005 23.372", "Ga -0.003 4.001 23.373", "Ga 3.999 -0.005 23.373", "Ga 3.999 4.002 23.372", "As 1.998 0.017 24.796", "As 1.998 3.980 24.797", "As 6.005 -0.004 24.785", "As 6.005 4.001 24.786", "Fe 1.997 1.998 26.209", "Ga 1.997 6.006 26.189", "Ga 6.005 1.999 26.208", "Ga 6.005 6.006 26.201", "As 0.010 1.999 27.611", "As -0.004 6.006 27.618", "As 3.984 1.998 27.610", "As 3.999 6.006 27.618", "Al -0.006 -0.003 29.034", "Al -0.006 4.000 29.034", "Al 4.001 -0.002 29.033", "Al 4.001 3.999 29.033", "As 1.997 -0.004 30.457", "As 1.997 4.002 30.457", "As 6.005 -0.006 30.458", "As 6.004 4.004 30.458", "Al 1.997 1.999 31.879", "Al 1.997 6.006 31.878", "Al 6.005 1.999 31.878", "Al 6.004 6.006 31.881", "As -0.007 1.999 33.301", "As -0.006 6.006 33.302", "As 4.001 1.999 33.301", "As 4.000 6.006 33.302", "Al -0.007 -0.004 34.724", "Al -0.006 4.002 34.724", "Al 4.001 -0.004 34.724", "Al 4.001 4.002 34.724", "As 1.997 -0.004 36.146", "As 1.997 4.003 36.146", "As 6.005 -0.004 36.147", "As 6.005 4.003 36.147", "Al 1.998 1.999 37.568", "Al 1.998 6.007 37.568", "Al 6.005 1.999 37.568", "Al 6.005 6.007 37.568", "As -0.006 1.999 38.991", "As -0.006 6.007 38.991", "As 4.001 1.999 38.991", "As 4.001 6.007 38.991", "Al -0.006 -0.004 40.413", "Al -0.006 4.003 40.413", "Al 4.002 -0.004 40.413", "Al 4.002 4.003 40.413", "As 1.998 -0.004 41.835", "As 1.998 4.003 41.835", "As 6.006 -0.004 41.835", "As 6.006 4.003 41.835", "Al 1.999 2.000 43.257", "Al 1.999 6.007 43.257", "Al 6.006 2.000 43.257", "Al 6.006 6.007 43.257", "As -0.005 2.000 44.679", "As -0.005 6.007 44.679", "As 4.002 2.000 44.679", "As 4.002 6.007 44.679", "Al -0.005 -0.004 46.101", "Al -0.005 4.003 46.101", "Al 4.003 -0.004 46.101", "Al 4.003 4.003 46.101", "As 1.999 -0.004 47.523", "As 1.999 4.004 47.523", "As 6.006 -0.004 47.523", "As 6.006 4.004 47.523", "Al 1.999 2.000 48.945", "Al 1.999 6.007 48.945", "Al 6.006 2.000 48.945", "Al 6.006 6.007 48.945", "As -0.005 2.000 50.367", "As -0.005 6.007 50.367", "As 4.003 2.000 50.367", "As 4.003 6.007 50.367", "Al -0.004 -0.004 51.789", "Al -0.004 4.004 51.789", "Al 4.003 -0.004 51.789", "Al 4.003 4.004 51.789", "As 1.999 -0.004 53.211", "As 1.999 4.004 53.211", "As 6.007 -0.004 53.211", "As 6.007 4.004 53.211", "Al 1.999 2.000 54.633", "Al 1.999 6.007 54.633", "Al 6.007 2.000 54.633", "Al 6.007 6.007 54.633", "As -0.004 2.000 56.049", "As -0.004 6.007 56.049", "As 4.003 2.000 56.049", "As 4.003 6.007 56.049"]}, "run_times": ["r²SCAN relaxation in our DFT code (160 atoms): 205 s on 16 vCPUs (AMD EPYC).", "search of the dopant's sites with the learned potential PET-MAD (160 atoms): 189 s on 16 vCPUs (AMD EPYC).", "r²SCAN relaxation in our DFT code, 18 runs (160 atoms): 445 to 1,099 s each on 32 vCPUs (AMD EPYC, Intel Xeon).", "r²SCAN single point in our DFT code, 12 runs (2 to 160 atoms): 5 to 232 s each on 16 vCPUs (AMD EPYC).", "r²SCAN single point in our DFT code, 6 runs (160 atoms): 471 to 712 s each on 60 vCPUs (AMD EPYC, Intel Xeon).", "r²SCAN single point in our DFT code (160 atoms): 349 s on 32 vCPUs (AMD EPYC).", "HSE06 single point in our DFT code, 9 runs (160 atoms): 223 to 427 s each on 60 vCPUs (Intel Xeon).", "HSE06 single point in our DFT code (160 atoms): 149 s on 32 vCPUs (AMD EPYC).", "HSE06 single point in our DFT code, 2 runs (2 atoms): 8 to 9 s each on 16 vCPUs (AMD EPYC).", "r²SCAN band edges of a bulk crystal in our DFT code, 4 runs (2 atoms): 2 to 7 s each on 16 vCPUs (AMD EPYC).", "HSE06 band edges of a bulk crystal in our DFT code, 2 runs (2 atoms): 8 to 9 s each on 16 vCPUs (AMD EPYC)."]}